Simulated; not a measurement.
{"formula": "TmZn", "space_group": "Pm-3m", "property": "the elastic constants, and the bulk, shear and Young's moduli", "method": {"name": "small strains, starting from the crystal as relaxed in AM05", "program": "VASP 6.6.1", "run_in": "AM05", "as_run": ["VASP strained the relaxed crystal, in AM05."], "in_general": "The cell is strained slightly along each independent direction, its atoms are relaxed, and the elastic constants are read from the stresses, in the ground state's own method and magnetic order. The moduli are Hill's means for a dense polycrystal at 0 K. They say how a perfect crystal gives at first, and nothing of when it yields or breaks. Our DFT code, VASP or ABINIT gives the forces and stresses, and our own scripts fit the constants to them. Outside our DFT code they also relax the atoms, and they correct VASP's stress for its cutoff.", "caveats": ["Our PAW files hold the 4f electrons of Tm in the core, as those of a trivalent ion, so its 4f moments and levels are left out unless a method treats that shell by name."]}, "notes": ["VASP strained the relaxed crystal, in AM05."], "values": {"bulk_modulus_in_GPa": 71, "shear_modulus_in_GPa": 37, "Young's_modulus_in_GPa": 94}, "structure": {"cell": {"a": 3.465}, "sites": [["Tm", "1a", 0, 0, 0], ["Zn", "1b", 0.5, 0.5, 0.5]], "relaxed_in": "AM05", "starting_structure": "a measured one from the Crystallography Open Database"}, "notes_on_the_results": {"notes": ["Elastic constants in GPa (atoms relaxed under strains of about 2%): C₁₁ = 100, C₁₂ = 56.4, C₄₄ = 52.3.", "A polycrystal, by Hill's mean: bulk modulus 71.0 GPa, shear modulus 36.9 GPa, Young's modulus 94.4 GPa, Poisson's ratio 0.28."]}, "run_times": {"this_calculation": ["The learned potential PET-OMat, finite-difference Hessian to precondition DFT's relaxation, 2 runs (2 atoms): 1 s each on 4 vCPUs (Intel Xeon).", "VASP, AM05 relaxation in a fixed cell for the elastic constants, 2 runs (2 atoms, 24×24×24 k-mesh, 1 step): 90 s to 2.1 min each on 16 vCPUs (Intel Xeon).", "Together these used 58 vCPU-minutes."]}}